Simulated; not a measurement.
{"formula": "Ca5(AsO4)3(O2)", "space_group": "P6_3/m", "property": "Bader charges", "method": {"name": "r²SCAN, with Bader's analysis of the density", "program": "our DFT code", "known_error": "In our tests on over 100 crystals, our DFT code's and VASP's mean charges of an element differed by 0.01 e in the median, and by about 0.3 e at most, in perchlorates, where our DFT code's match a calculation with all the electrons."}, "notes": ["Sites are numbered by element in the order of the structure's list, and are given only where an element's atoms differ by 0.05 e or more.", "A Bader charge is not an oxidation state: in a salt it's usually smaller, and in an alloy it also counts how the atoms share the space.", "Our own script averages the atoms' charges, and gives any maximum of the density on a bond between two like atoms of a non-metal or metalloid to those atoms.", "Electrons between the atoms, as in an electride, count as an atom's unless the density has a maximum there.", "The remaining notes are on the crystal's structure and ground state.", "r²SCAN can give a metal moments that are too large, or that the real one lacks, and can choose the wrong order."], "caution": "The crystal's structure or ground state is in some doubt; see the notes after the results.", "values": {"mean_charges_e": {"Ca": 1.66, "As": 2.8, "O": -1.19}, "charges_of_unlike_sites_e": {"O1": -0.43, "O2": -1.3, "O3": -1.33, "O4": -1.32}, "mean_basin_volumes_Å3": {"Ca": 12.1, "As": 7.7, "O": 14.7}}, "structure": {"cell": {"a": 9.819, "c": 6.92}, "sites": [["Ca", "4f", "1/3", "2/3", 0.0029], ["Ca", "6h", 0.2518, 0.0109, 0.25], ["As", "6h", 0.4043, 0.3753, 0.25], ["O", "4e", 0, 0, 0.0949], ["O", "6h", 0.1651, 0.6648, 0.25], ["O", "6h", 0.5294, 0.1334, 0.25], ["O", "12i", 0.0901, 0.3445, 0.5562]], "relaxed_in": "r²SCAN", "starting_structure": "a calculated one from the Alexandria database"}, "ground_state": {"method": "r²SCAN", "program": "our DFT code", "energy_above_hull_meV_per_atom": 0, "magnetic_order": "ferromagnetic", "kind_of_order_is_decided_in_this_method": false}, "notes_on_the_results": {"notes": ["The remaining notes are on the crystal's structure and ground state.", "The magnetic order is undecided, since the lowest states are too close to rank with confidence.", "The crystal's O₂ or O₃ groups have unpaired electrons, which r²SCAN spreads into a band. The superoxides of K, Rb and Cs are really insulators (Kováčik et al., 2012, arXiv:1206.1423), and this crystal may well be one too."]}, "run_times": {"this_property": ["Our DFT code, r²SCAN single point with Bader charges (44 atoms, 288 k-points, spin-polarised): 1.9 min on 16 vCPUs (AMD EPYC)."]}}